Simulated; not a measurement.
{"formula": "TaMoCo4", "space_group": "F-43m", "property": "Bader charges", "method": {"name": "r²SCAN, with Bader's analysis of the density", "program": "our DFT code", "known_error": "In our tests on over 100 crystals, our DFT code's and VASP's mean charges of an element differed by 0.01 e in the median, and by about 0.3 e at most, in perchlorates, where our DFT code's match a calculation with all the electrons."}, "notes": ["A Bader charge is not an oxidation state: in a salt it's usually smaller, and in an alloy it also counts how the atoms share the space.", "Our own script averages the atoms' charges, and gives any maximum of the density on a bond between two like atoms of a non-metal or metalloid to those atoms.", "Electrons between the atoms, as in an electride, count as an atom's unless the density has a maximum there.", "The values leave out spin–orbit coupling.", "The remaining notes are on the crystal's structure and ground state.", "r²SCAN puts the magnetic metals Cr, Fe and Co too low in energy beside many of their compounds, so one that has been made can seem unstable, most of all where that element is among its competing phases.", "r²SCAN can give a metal moments that are too large, or that the real one lacks, and can choose the wrong order."], "structure": {"cell": {"a": 6.717}, "sites": [["Ta", "4a", 0, 0, 0], ["Mo", "4c", 0.25, 0.25, 0.25], ["Co", "16e", 0.6252, 0.6252, 0.6252]], "relaxed_in": "r²SCAN", "starting_structure": "a calculated one from the Alexandria database"}, "values": {"mean_charges_e": {"Ta": 1.1, "Mo": 0.26, "Co": -0.34}, "mean_basin_volumes_Å3": {"Ta": 14.0, "Mo": 15.4, "Co": 11.6}}, "ground_state": {"method": "r²SCAN", "program": "our DFT code", "energy_above_hull_meV_per_atom": 47, "magnetic_order": "ferromagnetic"}, "run_times": {"this_property": ["Our DFT code, r²SCAN single point with Bader charges (6 atoms, 11×11×11 k-mesh, spin-polarised): 87 s on 4 vCPUs (Intel Xeon)."]}}